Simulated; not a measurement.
{"formula": "SrMg3TiN4", "space_group": "Cm", "property": "piezoelectric response", "method": {"name": "r²SCAN, from the Berry phases and stresses of strained cells, the Born charges and the vibrations at Γ, at 0 K", "program": "dft", "known_error": "In our tests of r²SCAN on three crystals like wurtzite, d₃₃ was 2 to 20% from the measured one, and a soft crystal's coefficients, or those whose electrons' and atoms' parts largely cancel, can be much further off."}, "notes": ["The coefficients are the independent ones of one domain, in Voigt's notation, with x along a and y in the plane of a and b. e is for a held strain, and d for a free crystal. Both change sign in the inverted crystal.", "The remaining notes are on the crystal's structure and ground state.", "The gap in r²SCAN is typically 20 to 30% too narrow, by our tests."], "values": {"largest_longitudinal_e_C_per_m2": 0.58, "largest_longitudinal_d_pC_per_N": 3.4, "largest_shear_d_pC_per_N": 5.3, "size_of_hydrostatic_d_pC_per_N": 2.6, "largest_longitudinal_g_mV_m_per_N": 24.5, "largest_thickness_coupling_k2_percent": 1.2, "largest_shear_thickness_coupling_k2_percent": 1.1, "largest_clamped_film_e31f_C_per_m2": 0.41, "largest_harvesting_figure_GPa": 1.3, "e_C_per_m2": {"e11": 0.11, "e12": 0.0, "e13": 0.39, "e15": -0.04, "e24": -0.11, "e26": 0.15, "e31": -0.1, "e32": 0.35, "e33": 0.39, "e35": 0.25}, "d_pC_per_N": {"d11": -0.2, "d12": -0.6, "d13": 2.5, "d15": -0.6, "d24": -1.9, "d26": 2.1, "d31": -2.3, "d32": 1.7, "d33": 2.5, "d35": 3.0}, "elastic_constants_GPa": {"C11": 193, "C12": 79.6, "C13": 78.8, "C22": 221, "C23": 61.3, "C33": 179, "C44": 60.1, "C55": 84.0, "C66": 75.7, "C15": 3.2, "C25": -0.7, "C35": 5.1, "C46": 4.0}}, "structure": {"cell": {"a": 11.71, "b": 3.438, "c": 8.337, "beta": 134.07}, "sites": [["Sr", "2a", 0, 0, 0], ["Mg", "2a", 0.1741, 0, 0.8271], ["Mg", "2a", 0.366, 0, 0.5538], ["Mg", "2a", 0.8147, 0, 0.1869], ["Ti", "2a", 0.6309, 0, 0.4469], ["N", "2a", 0.2095, 0, 0.6151], ["N", "2a", 0.4136, 0, 0.1782], ["N", "2a", 0.5907, 0, 0.8559], ["N", "2a", 0.7439, 0, 0.3594]], "relaxed_in": "r²SCAN", "starting_structure": "a calculated one, made by putting other elements into a structure from the Materials Project or the Crystallography Open Database and relaxing it with the learned potential PET-OMat"}, "ground_state": {"method": "r²SCAN", "program": "dft", "energy_above_hull_meV_per_atom": 35, "magnetic_order": "none"}, "notes_on_the_results": {"notes": ["The longitudinal e is largest in size along (x, y, z) = (0.39, 0.00, 0.92), at +0.58 C/m². Of that, +0.36 comes from the electrons with the atoms held, and +0.22 from the atoms' shifts, to which the vibration at 121 cm⁻¹ (59% Sr, 17% N, 13% Ti and 11% Mg, by kinetic energy) gives +0.51.", "A plate's most nearly longitudinal thickness vibration has a coupling k² of up to 1.2%, with the plate's normal along (x, y, z) = (0.28, 0.00, 0.96). Along it, the static permittivity with the cell held is 15.4, and the stiffness against stretching is 194 GPa. A shear thickness vibration's k² is up to 1.1%, with the normal along (x, y, z) = (−0.28, 0.00, 0.96). Its motion is along (x, y, z) = (0.93, 0.00, 0.38), with an e of 0.33 C/m² in size and a stiffness at zero field of 75.0 GPa. The static permittivity along that normal is 14.2.", "In a film that its substrate holds in the plane, the transverse coefficient e₃₁,f, which is the charge on its faces for a stretch in the plane, is up to 0.41 C/m² in size, with the film's normal along (x, y, z) = (0.96, 0.00, 0.27). With that normal, e₃₁,f is +0.41 C/m² for a stretch along (x, y, z) = (−0.27, 0.00, 0.96), against +0.07 for one across that. Of the +0.41, +0.18 comes from the electrons with the atoms held, and +0.23 from the atoms' shifts, to which the vibration at 121 cm⁻¹ (59% Sr, 17% N, 13% Ti and 11% Mg, by kinetic energy) gives +0.30. The harvesting figure e₃₁,f²/ε is up to 1.3 GPa, with the normal along (x, y, z) = (0.97, 0.00, 0.26), where the film's relative permittivity is 14.9.", "In size, the largest longitudinal d is 3.4 pC/N, along (x, y, z) = (0.31, 0.00, 0.95). The largest voltage coefficient g of a plate with electrodes on its faces, which is d over the free crystal's permittivity, both along its normal, is 24.5 mV m/N, along (x, y, z) = (0.29, 0.00, 0.96). The largest shear coefficient of any cut is 5.3 pC/N in size, with the field along (x, y, z) = (0.74, 0.00, 0.67), and the shear in a plane that contains the field. The hydrostatic coefficient, which is the polarisation that an equal pressure on all sides gives, is 2.6 pC/N in size.", "The remaining notes are on the crystal's structure and ground state.", "The crystal lies 35 meV per atom above another structure of this formula, one built by analogy with a form of SrMg₃SiN₄, in space group I4_1/a."]}, "run_times": {"this_property": ["r²SCAN DFPT Γ-point phonons, permittivity and Born charges with their ground state (9 atoms, 144 k-points, further k-points of its own for the field's response): 28 s on 16 vCPUs (Intel Xeon).", "r²SCAN single point with Berry-phase polarisation, 5 runs (9 atoms, 7×7×7 k-mesh): 27 to 34 s each on 4 vCPUs (Intel Xeon), summing to 2.5 min.", "r²SCAN single point with Berry-phase polarisation, 4 runs (9 atoms, 7×7×7 k-mesh): 17 to 23 s each on 16 vCPUs (Intel Xeon), summing to 80 s.", "Together these used 39 vCPU-minutes."]}}